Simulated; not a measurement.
{"formula": "YGaIrO6", "space_group": "P-31c", "property": "relaxed structure and formation energy", "method": {"name": "r²SCAN", "program": "dft", "known_error": "On oxides and halides in our tests, it missed measured formation enthalpies by 0.07 eV per atom and volumes by 1% on average. Its competing phases and elements may have used any of our builds. Put on one zero, their energies agreed within 0.13 meV per atom in nine of ten, but about one magnetic run in fifty ended in another state."}, "notes": ["A learned potential took the relaxation's first steps, and DFT finished it. No distortion of lower symmetry was looked for, except any that an order of spins or orbitals brings, so the crystal may be unstable against one.", "The values with spin–orbit coupling rest on a further run, with no atom moved and the spins started along c. All the others leave it out.", "The hull is built from a list of measured and predicted phases of these elements, in the same method. Most of those were relaxed by a learned potential and then loosely by DFT, which in a few left the potential's cell as it was.", "In our tests the cohesive energies of 22 transition metals missed by 0.4 eV per atom on average, and a compound carries its elements' errors in proportion.", "Our list of phases has no other structure of this formula, so none was compared.", "Its gap is called direct or indirect in the zone of the magnetic cell, which is twice as large as the crystal's primitive cell and folds its bands.", "The magnetic orders were compared without spin–orbit coupling, which is strong on Ir, and can change which is lowest.", "r²SCAN can choose the wrong magnetic order, or give one to a crystal that really has none."], "caution": "Some of these results are doubtful; see the notes after them.", "structure": {"cell": {"a": 5.103, "c": 9.691}, "sites": [["Y", "2b", 0, 0, 0], ["Ga", "2c", "1/3", "2/3", 0.25], ["Ir", "2d", "2/3", "1/3", 0.25], ["O", "12i", 0.0074, 0.364, 0.6407]], "relaxed_in": "r²SCAN", "before_relaxation": {"source": "a calculated one from the Alexandria database", "space_group": "P-31c", "cell": {"a": 5.176, "c": 9.765}, "sites": [["Y", "2b", 0, 0, 0], ["Ga", "2c", "1/3", "2/3", 0.25], ["Ir", "2d", "2/3", "1/3", 0.25], ["O", "12i", 0.0076, 0.363, 0.6402]]}}, "values": {"formation_energy_eV_per_atom": -1.976, "energy_above_hull_meV_per_atom": 34, "cohesive_energy_eV_per_atom": 5.43, "band_gap_eV": 0.54, "gap_is_direct": false, "least_direct_gap_eV": 0.71, "density_g_per_cm3": 6.79, "volume_Å3_per_atom": 12.14, "magnetic_order": "antiferromagnetic", "net_moment_μB_per_formula_unit": 0.0, "formation_energy_with_spin_orbit_eV_per_atom": -1.985, "band_gap_with_spin_orbit_eV": 0.5, "dimensions_of_bonding": 3, "is_polar": false, "nearest_neighbours_Å": {"Ir–O": 1.93, "Ga–O": 1.97, "Y–O": 2.29}, "neighbours": {"Y": "6 O at 2.29 Å [YO₆ octahedron]", "Ga": "6 O at 1.97 Å [GaO₆ octahedron, angles 81 to 94°]", "Ir": "6 O at 1.93 Å [IrO₆ octahedron, angles 83 to 93°]", "O": "1 Ir at 1.93 Å, 1 Ga at 1.97 Å (Ir–O–Ga 98°) and 1 Y at 2.29 Å"}, "shortest_distances_of_other_pairs_Å": {"Ga–Ir": 2.95, "Y–Ga": 3.81, "Y–Ir": 3.81}, "lowest_mixture_of_other_formulas": [{"formula": "Y3Ga5O12", "space_group": "Ia-3d", "share_of_atoms": 0.444, "formation_energy_eV_per_atom": -2.82, "structure_is_from": "the Materials Project"}, {"formula": "IrO2", "space_group": "P4_2/mnm", "share_of_atoms": 0.289, "formation_energy_eV_per_atom": -0.949, "structure_is_from": "the Materials Project"}, {"formula": "Y3IrO7", "space_group": "Cmcm", "share_of_atoms": 0.163, "formation_energy_eV_per_atom": -2.945, "structure_is_from": "Alexandria"}, {"formula": "O2", "space_group": "C2/m", "share_of_atoms": 0.104, "formation_energy_eV_per_atom": -0.028, "structure_is_from": "the Materials Project"}], "energy_above_that_mixture_meV_per_atom": 34}, "notes_on_the_results": {"notes": ["Through its 6 O, Y shares corners with 6 Ga and 6 Ir. Through its 6 O, Ga shares edges with 3 Ir, and corners with 6 Y. Through its 6 O, Ir shares edges with 3 Ga, and corners with 6 Y.", "The formation energy is relative to hcp Y (ferromagnetic in r²SCAN, unlike the real metal; the moments lower that metal by about 40 meV per Y atom), α-Ga, fcc Ir and O₂ molecules.", "The magnetic order is undecided, since the states that were compared may fill their orbitals differently.", "Without a U, the gap in r²SCAN of a compound with moments on an open d shell can be several times too narrow."]}, "run_times": {"relaxation_and_ground_state": ["The learned potential PET-MAD, first guess at the structure, which DFT may not use (18 atoms): 10 s on 4 vCPUs (AMD EPYC).", "r²SCAN single point, 4 runs (18 atoms): from 9 s (150 k-points, light settings) to 25 s (150 k-points, spin-polarised, light settings) on 4 vCPUs (AMD EPYC), summing to 63 s.", "r²SCAN single point, 8 runs (spin-polarised): from 9 s (18 atoms, 192 k-points, light settings) to 57 s (36 atoms, 96 k-points, light settings) on 16 vCPUs (AMD EPYC), summing to 3.3 min.", "r²SCAN relaxation, 2 runs (spin-polarised, 5 steps): 19 s (18 atoms, 256 k-points) and 35 s (36 atoms, 54 k-points) on 16 vCPUs (AMD EPYC).", "r²SCAN single point with band energies, 4 runs (36 atoms, spin-polarised): from 21 s (36 k-points, bands at 14 k-points) to 84 s (90 k-points, bands at 122 k-points) on 16 vCPUs (AMD EPYC), summing to 3.2 min.", "r²SCAN+SOC single point with band energies (36 atoms, 36 k-points, bands at 14 k-points): 5.0 min on 16 vCPUs (AMD EPYC).", "Together these used 3.4 vCPU-hours."]}}